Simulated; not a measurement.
{"formula": "Zr2FeCu", "space_group": "P4/mmm", "property": "altermagnetism and spin splitting", "method": {"name": "r²SCAN", "program": "dft", "known_error": "Its classing of a given order agreed with a second analysis for all 137 antiferromagnets in our tests, so it is as sure as the calculated order and structure."}, "notes": ["The remaining notes are on the crystal's structure and ground state.", "r²SCAN puts the magnetic metals Cr, Fe and Co too low in energy beside many of their compounds, so one that has been made can seem unstable, most of all where that element is among its competing phases.", "r²SCAN can give a metal moments that are too large, or that the real one lacks, and can choose the wrong order."], "structure": {"cell": {"a": 3.247, "c": 6.443}, "sites": [["Zr", "2g", 0, 0, 0.2418], ["Fe", "1c", 0.5, 0.5, 0], ["Cu", "1d", 0.5, 0.5, 0.5]], "relaxed_in": "r²SCAN", "starting_structure": "a calculated one from the Alexandria database"}, "values": {"is_altermagnet": false, "largest_spin_moment_within_a_sphere_μB": 1.92}, "ground_state": {"method": "r²SCAN", "program": "dft", "energy_above_hull_meV_per_atom": 72, "magnetic_order": "antiferromagnetic"}, "notes_on_the_results": {"notes": ["In the calculated order, spins are parallel out to 4.59 Å, and opposed in all of the Fe–Fe pairs at 6.44 Å and in none at 6.49 Å. The real crystal's pattern can be another.", "It isn't an altermagnet, since a translation takes one spin's atoms to the other's, which makes the two spins' bands the same at every k-point. None of the orders that were searched is one."]}}